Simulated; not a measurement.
{"formula": "AlF3", "space_group": "P4/mbm", "property": "surface energy and band edges", "of": {"face": "(3 1 0)", "termination": "AlF3, with 2 F at 0.13 Å beneath it as cut"}, "method": {"name": "r²SCAN on a slab, with HSE06 for the band edges that are marked so", "program": "dft", "known_error": "In our tests on ten faces, ionisation energies were on average 0.4 eV off in HSE06 and 0.8 in r²SCAN, and up to 1.1 and 1.7 too low (MgO), and seven faces' affinities 0.3 and 0.4 eV off on average, and up to 0.9 and 1.2; the surface energy is untested."}, "notes": ["The band edges are the crystal's own, and leave out the face's states in the gap.", "The cut parts a slightly buckled plane of atoms, and a face that ends in the whole plane can have very different values.", "The cut breaks 9.2 Al–F (1.79 to 1.83 Å) bonds per nm², for the two new faces together.", "The slab is bare and stoichiometric. A learned potential (PET-OMat) chose its cut and starting positions, from which r²SCAN relaxed it, with its middle held. A reconstruction may have been missed.", "The remaining notes are on the crystal's structure and ground state.", "The gap of a halide in r²SCAN is typically 25 to 35% too narrow, by our tests."], "caution": "Some of these results are doubtful; see the notes after them.", "structure": {"cell": {"a": 11.488, "c": 3.597}, "sites": [["Al", "2c", 0, 0.5, 0.5], ["Al", "8j", 0.0759, 0.208, 0.5], ["F", "2d", 0, 0.5, 0], ["F", "4h", 0.2845, 0.7845, 0.5], ["F", "8i", 0.0773, 0.2085, 0], ["F", "8j", 0.0002, 0.3446, 0.5], ["F", "8j", 0.0671, 0.8588, 0.5]], "relaxed_in": "r²SCAN", "starting_structure": "a calculated one from the Materials Project", "slab": {"atoms": 200, "thickness_A": 18.2, "surface_cell": {"a": 3.6, "b": 36.33, "gamma": 90.0}}}, "values": {"surface_energy_J_per_m2": 1.39, "ionisation_energy_eV": 10.67, "electron_affinity_eV": 1.99, "ionisation_energy_hse06_eV": 11.85, "electron_affinity_hse06_eV": 1.74, "gap_at_face_eV": 0.18, "filled_surface_states_above_valence_top_eV": 3.53, "empty_surface_states_below_conduction_bottom_eV": 4.97, "tensile_surface_stress_averaged_over_directions_N_per_m": 1.2, "outer_atoms_move_out_from_slab_middle_A": {"F": {"least": -0.49, "greatest": 0.13}, "Al": -0.65}}, "ground_state": {"method": "r²SCAN", "program": "dft", "energy_above_hull_meV_per_atom": 15, "magnetic_order": "none"}, "notes_on_the_results": {"notes": ["Relaxing forms new Al–F bonds of 1.78 Å in place of severed ones.", "It moves F atoms by up to 2.4 Å, so the values are of a face that has rearranged, and may no longer end as it was cut.", "The gap is wider than any in our tests, so the band edges may be off by more than in those.", "Another cut of this face, which the learned potential puts about as low or lower, wasn't calculated to the end or failed a check.", "The remaining notes are on the crystal's structure and ground state.", "The crystal lies 15 meV per atom above another structure of this formula, a measured one (COD 1000467) in space group R-3c."]}, "run_times": {"this_property": ["The learned potential PET-OMat, first guess at the structure, which DFT may not use (40 atoms): 9 s on 4 vCPUs (AMD EPYC).", "The learned potential PET-OMat, screening and relaxations of candidate slabs, 5 runs: from 1.8 min to 6.6 min (both of those: at most 128 atoms, 1 face) on 16 vCPUs, summing to 23 min.", "r²SCAN relaxation in a fixed cell, 6 runs (cell with vacuum): from 22 s (80 atoms, 5 k-points, 7 steps) to 4.4 min (200 atoms, 11 k-points, 9 steps) on 16 vCPUs (AMD EPYC), summing to 8.6 min.", "r²SCAN single point, 5 runs (40 atoms): from 16 s (30 k-points) to 46 s (12 k-points, cell with vacuum) on 4 vCPUs (AMD EPYC), summing to 2.4 min.", "r²SCAN single point, 12 runs: from 10 s (80 atoms, 4 k-points, cell with vacuum) to 24 min (200 atoms, 32 k-points, cell with vacuum) on 16 vCPUs (AMD EPYC), summing to 49 min.", "r²SCAN single point with band energies, 2 runs (cell with vacuum): 1.9 min (120 atoms, 12 k-points, bands at 23 k-points) and 8.7 min (200 atoms, 32 k-points, bands at 16 k-points) on 16 vCPUs (AMD EPYC).", "r²SCAN single point with band energies, 2 runs (40 atoms, bands at 1 k-point): 16 s (12 k-points) and 21 s (20 k-points) on 4 vCPUs (AMD EPYC).", "HSE06 single point with band energies (40 atoms, 12 k-points, bands at 1 k-point): 18 s on 16 vCPUs (AMD EPYC).", "HSE06 single point, 2 runs (cell with vacuum): 67 s (80 atoms, 4 k-points) and 8.0 min (120 atoms, 6 k-points) on 16 vCPUs (AMD EPYC).", "Together these used 27 vCPU-hours.", "These runs were for 5 cuts of its faces together."]}}